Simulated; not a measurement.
{"formula": "La3BiSe6", "space_group": "Cmc2_1", "property": "refractive index and optical absorption", "method": {"name": "r²SCAN with spin–orbit coupling, by independent particles, with the shift that would give HSE06's gap without the coupling, and without excitons, local fields or phonons", "program": "dft", "known_error": "In our tests it missed 15 measured gaps of compounds of Tl, Pb or Bi by 0.4 eV on average, mostly too low, and eight refractive indices were 4% too high."}, "notes": ["Each transition is smeared by 0.1 eV, which limits how well an onset is placed.", "r²SCAN misplaces the f levels of La, so the transitions from or to them are unreliable.", "The remaining notes are on the crystal's structure and ground state.", "Without spin–orbit coupling, the gap in r²SCAN+rVV10 of a compound of Pb, Bi or Po can be far wider than the real one, as it is in PbTe and Bi₂Te₃.", "With spin–orbit coupling a gap in r²SCAN+rVV10 is usually too narrow, so it needn't be nearer the real one than the gap without."], "caution": "Some of these results are doubtful; see the notes after them.", "structure": {"cell": {"a": 11.533, "b": 14.451, "c": 7.329}, "sites": [["La", "4a", 0, 0.0972, 0], ["La", "8b", 0.185, 0.3992, 0.0965], ["Bi", "4a", 0, 0.324, 0.6147], ["Se", "4a", 0, 0.2675, 0.2442], ["Se", "4a", 0, 0.4919, 0.855], ["Se", "8b", 0.1645, 0.0303, 0.2957], ["Se", "8b", 0.1686, 0.2369, 0.8104]], "relaxed_in": "r²SCAN+rVV10", "starting_structure": "a calculated one from the Alexandria database"}, "values": {"refractive_index_at_long_wavelengths": 2.86, "electronic_permittivity": 8.17, "refractive_index_at_589_nm": 3.18, "refractive_index_at_589_nm_by_polarisation": {"along a": 3.05, "along b": 2.85, "along c": 3.61}, "birefringence_at_long_wavelengths": 0.277, "birefringence_at_589_nm": 0.764, "abbe_number": null, "onset_of_direct_absorption_at_1_per_μm_eV": 1.74, "onset_above_band_gap_eV": 0.01, "onset_of_direct_absorption_at_10_per_μm_eV": 1.92, "direct_absorption_at_589_nm_per_μm": 14, "efficiency_of_an_ideal_solar_cell_0.5_μm_thick_by_direct_absorption_percent": 27.6}, "ground_state": {"method": "r²SCAN+rVV10", "program": "dft", "energy_above_hull_meV_per_atom": 58, "magnetic_order": "none"}, "notes_on_the_results": {"notes": ["Every transition is moved up by 0.36 eV, which without the coupling would make the least direct gap 2.04 eV, as in HSE06. The coupling narrows r²SCAN's least direct gap by 0.30 eV, to 1.38 eV, which the shift makes 1.74 eV. It narrows r²SCAN's band gap by 0.30 eV, and the same change turns the 2.03 eV in HSE06 into 1.73 eV.", "The absorption at 589 nm is rough: near that height above the edge, a sum on this k-mesh without the coupling is up to 20% off the converged absorption. The absorption that is given below without the coupling is the converged one.", "The polarisations' onsets lie close together: their spread, from where one reaches 1 per μm to where all do, is 0.05 eV.", "Up to 9 eV, the mean ε₂, smoothed by 0.1 eV, has a peak of 9.2 at 4.4 eV.", "Light of 589 nm lies above the direct gap, so the index there is the real part of a complex one, which we haven't tested and which can change fast with the wavelength. The mean index doesn't rise from 656 nm to 486, where it is 3.60 and 3.11, so it has no Abbe number.", "Sunlight (AM1.5G) offers 21.6 mA/cm² above the band gap of 1.73 eV, of which a film 500 nm thick on a mirror, with no reflection at its front, absorbs 20.9. With only the radiative loss of a perfect absorber with that gap, a film's efficiency would be 27.6%.", "Without the coupling, by the same functional and shift, absorption would reach 1 per μm at 2.13 eV, which is 0.10 eV above its band gap of 2.03 eV; the spread between polarisations would be 0.17 eV; at 589 nm the absorption would be 0.15 per μm and the index 3.33; a film's efficiency would be 19.4%.", "The remaining notes are on the crystal's structure and ground state.", "The ground state's band edges weren't searched for again with spin–orbit coupling, so its gap with that may be too wide."]}, "run_times": {"this_property": ["r²SCAN single point (20 atoms, 16 k-points): 26 s on 4 vCPUs (AMD EPYC).", "r²SCAN single point (20 atoms, 75 k-points): 15 s on 16 vCPUs (AMD EPYC).", "r²SCAN single point with band energies, 2 runs (20 atoms, 16 k-points): 18 s (bands at 32 k-points) and 33 s (bands at 48 k-points) on 16 vCPUs (AMD EPYC).", "HSE06 single point with band energies (20 atoms, 16 k-points, bands at 3 k-points): 37 s on 32 vCPUs (AMD EPYC).", "r²SCAN+SOC single point with band energies (20 atoms, 16 k-points, with a search for the band edges over many further k-points): 52 s on 16 vCPUs (AMD EPYC).", "r²SCAN+SOC single point with independent-particle optics (20 atoms, 16 k-points, 432-point k-mesh for the optics, 646 bands): 19 min on 16 vCPUs (AMD EPYC).", "r²SCAN single point with independent-particle optics (20 atoms, 16 k-points, 432-point k-mesh for the optics, 323 bands): 2.9 min on 16 vCPUs (AMD EPYC).", "r²SCAN single point with independent-particle optics (20 atoms, 32 k-points, 16-point k-mesh for the optics, 323 bands, k·p interpolation between the k-points): 4.4 min on 4 vCPUs (AMD EPYC).", "Together these used 7.0 vCPU-hours."]}}